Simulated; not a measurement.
{"formula": "TlIO4", "space_group": "I4_1/a", "property": "Seebeck coefficient against doping and temperature", "of": {"carriers": "electrons"}, "method": {"name": "Boltzmann equation at a constant relaxation time, on HSE06's bands with spin–orbit coupling, as our own script fitted them to its levels and r²SCAN's", "program": "The DFT code and BoltzTraP2 26.3.1", "known_error": "In our only tests with gaps over 1 eV in r²SCAN, on three oxides and TiCoSb, whose gaps reach 2.2 eV, it fell short of all 14 measured coefficients, typically by a third."}, "notes": ["BoltzTraP2 interpolated the bands from 267 k-points that symmetry leaves distinct, and misses further points near the edges by about 1 meV.", "Each mass is that of one parabolic band with as many electrons and the same conductivity or Seebeck coefficient.", "The values without an axis are for grains of all orientations side by side.", "While one sign of carrier conducts, the coefficient depends on how the relaxation time changes with energy, and not on its length. The second set of values has scattering in proportion to the density of states, which in doped crystals missed measurements by more, nearly always falling short, and sometimes had the wrong sign.", "The highest power factor is sought among the dopings of 10¹⁷ to 10²¹ per cm³ that give the coefficient the carriers' own sign, and leave the Fermi level within 0.5 eV of the gap.", "Doping only moves the Fermi level in the static crystal's bands, which is crude at 10²¹ per cm³. Phonon drag and polarons are left out, and whether the crystal can be so doped or so heated isn't calculated.", "The remaining notes are on the crystal's structure and ground state.", "The gap in r²SCAN is typically 20 to 30% too narrow, by our tests."], "values": {"net_doping_per_cm3": [1e+18, 1e+19, 1e+20, 1e+21], "seebeck_coefficient_microvolt_per_K": {"300 K": [-570, -373, -186, -57], "600 K": [-663, -465, -270, -102], "900 K": [-711, -513, -316, -131]}, "seebeck_coefficient_with_scattering_by_density_of_states_microvolt_per_K": {"300 K": [-513, -317, -136, -18], "600 K": [-602, -404, -211, -51], "900 K": [-654, -456, -260, -83]}, "seebeck_coefficient_by_axis_microvolt_per_K": {"a": {"300 K": [-571, -374, -188, -61], "600 K": [-666, -468, -274, -106], "900 K": [-715, -517, -320, -135]}, "c": {"300 K": [-566, -369, -182, -47], "600 K": [-653, -455, -260, -88], "900 K": [-700, -501, -304, -120]}}, "conductivity_over_relaxation_time_1e18_per_ohm_m_s": {"300 K": [0.038, 0.37, 3.6, 29], "600 K": [0.033, 0.33, 3.2, 26], "900 K": [0.028, 0.28, 2.7, 23]}, "conductivity_over_relaxation_time_by_axis_1e18_per_ohm_m_s": {"a": {"300 K": [0.04, 0.4, 3.9, 33], "600 K": [0.036, 0.36, 3.5, 30], "900 K": [0.031, 0.31, 3.1, 26]}, "c": {"300 K": [0.032, 0.31, 3.0, 22], "600 K": [0.026, 0.26, 2.5, 19], "900 K": [0.021, 0.21, 2.0, 16]}}, "fermi_level_above_the_conduction_band_bottom_eV": {"300 K": [-0.11, -0.05, 0.02, 0.17], "600 K": [-0.27, -0.15, -0.03, 0.15], "900 K": [-0.46, -0.29, -0.1, 0.12]}, "conductivity_mass_in_electron_masses": {"300 K": [0.75, 0.75, 0.77, 0.96], "600 K": [0.86, 0.86, 0.88, 1.1], "900 K": [1.0, 1.0, 1.0, 1.2]}, "seebeck_mass_in_electron_masses": {"300 K": [1.8, 1.8, 1.8, 1.9], "600 K": [1.9, 1.9, 1.9, 1.8], "900 K": [1.8, 1.8, 1.8, 1.7]}, "highest_power_factor_over_relaxation_time_1e10_W_per_m_K2_s": {"300 K": 13, "600 K": 32, "900 K": 43}, "doping_at_that_power_factor_per_cm3": {"300 K": 2e+20, "600 K": 4e+20, "900 K": 6e+20}, "seebeck_coefficient_at_that_power_factor_microvolt_per_K": {"300 K": -138, "600 K": -158, "900 K": -175}, "gap_of_these_bands_eV": 3.14}, "structure": {"origin_choice": 2, "cell": {"a": 5.906, "c": 12.682}, "sites": [["Tl", "4a", 0, 0.25, 0.125], ["I", "4b", 0, 0.25, 0.625], ["O", "16f", 0.1291, 0.0372, 0.7043]], "relaxed_in": "r²SCAN", "starting_structure": "a calculated one from the Materials Project"}, "ground_state": {"method": "r²SCAN", "program": "dft", "energy_above_hull_meV_per_atom": 140, "magnetic_order": "none"}, "notes_on_the_results": {"notes": ["The bands are r²SCAN's, corrected by a fit to HSE06's own levels at 41 k-points. Near the edges the fit misses a point that is left out of it by about 2 meV, on average.", "The bands have a gap of 3.14 eV, against a gap of 2.32 eV in r²SCAN with spin–orbit coupling.", "Within 0.3 eV of their bottom, the conduction bands have minima at a point near k = (0.58, 0.14, 0) (4 valleys). Here k is in the reciprocal axes of the conventional cell. Valleys with a barrier of under 15 meV between them count as one."]}, "run_times": {"this_property": ["r²SCAN+SOC single point with band energies, 7 runs (12 atoms, 4×4×4 k-mesh): from 8 s (bands at 5 k-points) to 37 s (bands at 101 k-points) on 16 vCPUs, summing to 2.6 min.", "Gaussian-process model of a hybrid's correction to the bands, 3 runs: 1 to 2 s each on 4 vCPUs (AMD EPYC), summing to 4 s.", "HSE06+SOC single point with band energies, 2 runs (12 atoms, 16 k-points, light settings): 79 s (bands at 20 k-points) and 2.6 min (bands at 16 k-points) on 16 vCPUs (Intel Xeon).", "BoltzTraP2, band interpolation and Boltzmann transport (12 atoms, 4 bands, 267 irreducible k-points): 5 s on 4 vCPUs (AMD EPYC).", "BoltzTraP2, band interpolation and search for valleys (12 atoms, 4 bands, 267 irreducible k-points): 2 s on 4 vCPUs (AMD EPYC).", "Together these used 1.8 vCPU-hours."]}}